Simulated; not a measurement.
{"formula": "MgAl2O4", "space_group": "Fd-3m", "property": "vacancy", "of": {"defect": "O vacancy", "charge": 0}, "method": {"name": "r²SCAN supercell, relaxed in a fixed cell", "program": "dft", "known_error": "In 25 pure metals the vacancy's energy was 0.3 eV from the measured one on average and up to 1.1 eV off, and O's in twelve oxides 0.8 eV and up to 1.9; no alloy or metallic compound was checked, and of magnetic compounds only two oxides, whose O vacancies were 0.3 and 0.9 eV too high."}, "notes": ["It is in a supercell of 112 atoms that repeats every 11.4 Å.", "In the compound the chemical potential of O is at most its element's, and wherever it is lower, the vacancy costs less by as much.", "Only the neutral defect was calculated, though in a crystal with a gap a charged one may cost less.", "The remaining notes are on the crystal's structure and ground state.", "The gap in r²SCAN is typically 20 to 30% too narrow, by our tests."], "values": {"formation_energy_with_its_atom_put_in_its_element_eV": 7.23, "the_same_with_no_atom_moved_eV": 7.33, "element_as": "O₂ molecules", "change_of_net_moment_muB": 0.0}, "structure": {"origin_choice": 2, "cell": {"a": 8.084}, "sites": [["Mg", "8a", 0.125, 0.125, 0.125], ["Al", "16d", 0.5, 0.5, 0.5], ["O", "32e", 0.2636, 0.2636, 0.2636]], "relaxed_in": "r²SCAN", "starting_structure": "a measured one from the Crystallography Open Database"}, "ground_state": {"method": "r²SCAN", "program": "dft", "energy_above_hull_meV_per_atom": 0, "magnetic_order": "none"}, "notes_on_the_results": {"notes": ["Relaxing moves the nearest atoms: 3 Al by under 0.01 Å on average; 1 Mg by 0.17 Å inwards.", "The crystal's gap in r²SCAN is 6.20 eV, and the vacancy leaves 2.0 electrons in it, about 2.9 eV above the valence band.", "A learned potential (PET-OMat) gave DFT its first guess, and found no other low minimum by pushing the atoms around this vacancy."]}, "run_times": {"this_property": ["The learned potential PET-OMat, relaxations of a supercell with a vacancy (111 atoms, 1 defect position): 74 s on 16 vCPUs (AMD EPYC).", "r²SCAN relaxation in a fixed cell, 2 runs (2×2×2 k-mesh, 4 steps): 58 s (111 atoms) and 81 s (112 atoms) on 16 vCPUs (AMD EPYC).", "r²SCAN single point, 4 runs (111 atoms): from 13 s (2×2×2 k-mesh) to 97 s (2×2×2 k-mesh, spin-polarised) on 16 vCPUs, summing to 3.5 min.", "r²SCAN single point, 2 runs (14 atoms): 3 s (128 k-points) and 3 s (4×4×4 k-mesh) on 4 vCPUs (AMD EPYC).", "Together these used 1.9 vCPU-hours.", "Its runs, timed or not, include those on the perfect crystal, but not any shared ones behind its element's energy."]}}